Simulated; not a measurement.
{"formula": "LaGe5", "space_group": "Immm", "property": "plasma frequency and Fermi velocity", "method": {"name": "r²SCAN", "program": "The DFT code and BoltzTraP2 26.3.1", "known_error": "In our tests on 28 metals, its plasma frequencies missed the measured ones by 13% in the median and were mostly too high, most of all in the magnets Fe and FeSn, at 1.7 and 2.6 times the measured."}, "notes": ["BoltzTraP2 interpolated the bands from 1794 irreducible k-points. The sums over the Fermi surface are at 300 K, without spin–orbit coupling. The plasma frequency is Drude's, unscreened. All electrons are taken to have one mean free path λ, which isn't calculated. Correlations that make electrons heavier are left out."], "structure": {"cell": {"a": 3.981, "b": 6.33, "c": 10.085}, "sites": [["La", "2a", 0, 0, 0], ["Ge", "2d", 0.5, 0, 0.5], ["Ge", "8l", 0, 0.1979, 0.3268]], "relaxed_in": "r²SCAN", "starting_structure": "a calculated one from the Materials Project"}, "values": {"plasma_frequency_eV": 6.13, "rms_fermi_velocity_1e5_m_per_s": 8.44, "resistivity_times_mean_free_path_1e-16_ohm_m2": 12.0, "lowest_plasma_frequency_eV": 4.59, "highest_plasma_frequency_eV": 6.78, "resistivity_times_mean_free_path_along_best_axis_1e-16_ohm_m2": 10.2, "resistivity_times_mean_free_path_along_worst_axis_1e-16_ohm_m2": 18.2}, "ground_state": {"method": "r²SCAN", "program": "dft", "energy_above_hull_meV_per_atom": 117, "magnetic_order": "none"}, "notes_on_the_results": {"notes": ["The plasma frequency is 6.78 eV along c, 6.77 along a and 4.59 along b, with a root mean square of 6.13.", "The resistivity times λ is 10.2 × 10⁻¹⁶ Ω m² along c, 10.3 along a and 18.2 along b, with a harmonic mean of 12.0."]}, "run_times": {"this_property": ["r²SCAN single point with band energies, 2 runs (6 atoms, 320 k-points): 13 s (bands at 106 k-points) and 16 s (bands at 250 k-points) on 4 vCPUs (AMD EPYC).", "r²SCAN single point with band energies, 5 runs (6 atoms, 320 k-points): from 6 s (bands at 320 k-points) to 19 s (bands at 1,794 k-points) on 16 vCPUs (AMD EPYC), summing to 64 s.", "BoltzTraP2, band interpolation and Boltzmann transport, 4 runs (6 atoms, 5 bands): from 10 s (106 irreducible k-points) to 27 s (1,794 irreducible k-points) on 4 vCPUs (AMD EPYC), summing to 61 s.", "Together these used 23 vCPU-minutes."]}}